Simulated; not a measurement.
{"formula": "CuPtO2", "space_group": "Pmna", "property": "infrared spectrum", "method": {"name": "r²SCAN, from the harmonic vibrations at Γ and the Born charges, with those charges from Berry phases, and with the electronic permittivity in HSE06", "program": "dft", "known_error": "In our tests of r²SCAN on 200 measured infrared and Raman lines of 41 crystals, half of the frequencies were within 1.6% and nine in ten within 7%, soft ones worst, but no intensity was compared with a measurement; none of those tests was on a magnet."}, "notes": ["In our tests HSE06's electronic permittivity was 5% below the measured one in MnO, and 7 to 25% below PBEsol+U's in four oxides.", "Only a few kinds of bond are examined in naming a mode's motion, so it may also stretch others.", "The lines are at their harmonic, transverse frequencies. Stability away from Γ wasn't calculated. Intensities are areas, averaged over directions and for a mole of the formula as it's written. A relative one has the largest as 100, and is null where symmetry forbids the line. Brackets give the direction of the field that is absorbed. Only the main shares of the kinetic energy are given.", "The values leave out spin–orbit coupling.", "The remaining notes are on the crystal's structure and ground state.", "With spin–orbit coupling a gap in r²SCAN is usually too narrow, so it needn't be nearer the real one than the gap without.", "r²SCAN can choose the wrong magnetic order, or give one to a crystal that really has none."], "caution": "Some of these results are doubtful; see the notes after them.", "structure": {"cell": {"a": 5.236, "b": 4.231, "c": 4.254}, "sites": [["Cu", "2a", 0, 0, 0], ["Pt", "2c", 0.5, 0.5, 0], ["O", "4g", 0.25, 0.2363, 0.25]], "relaxed_in": "r²SCAN", "starting_structure": "a calculated one from the Materials Project"}, "values": {"infrared_active_lines": 12, "strongest_line_cm-1": 600, "its_intensity_km_per_mol": 443, "total_intensity_km_per_mol": 1360, "highest_polar_longitudinal_frequency_cm-1": 655, "lines": [{"frequency_cm-1": 90, "symmetry": "B1u (∥ c)", "relative_intensity": 4, "raman_active": false, "kinetic_energy": "Cu 68%, Pt 32%"}, {"frequency_cm-1": 136, "symmetry": "B2u (∥ b)", "relative_intensity": 5, "raman_active": false, "kinetic_energy": "Cu 89%"}, {"frequency_cm-1": 150, "symmetry": "B1u (∥ c)", "relative_intensity": 2, "raman_active": false, "kinetic_energy": "Pt 71%, Cu 27%"}, {"frequency_cm-1": 156, "symmetry": "B2u (∥ b)", "relative_intensity": 5, "raman_active": false, "kinetic_energy": "Pt 90%"}, {"frequency_cm-1": 183, "symmetry": "Au", "relative_intensity": null, "raman_active": false, "kinetic_energy": "Pt 78%, Cu 19%"}, {"frequency_cm-1": 193, "symmetry": "B3u (∥ a)", "relative_intensity": 5, "raman_active": false, "kinetic_energy": "Cu 68%, Pt 26%"}, {"frequency_cm-1": 239, "symmetry": "B1u (∥ c)", "relative_intensity": 3, "raman_active": false, "kinetic_energy": "Cu 73%, Pt 22%"}, {"frequency_cm-1": 273, "symmetry": "Au", "relative_intensity": null, "raman_active": false, "kinetic_energy": "Cu 79%, Pt 21%"}, {"frequency_cm-1": 307, "symmetry": "B2u (∥ b)", "relative_intensity": 7, "raman_active": false, "kinetic_energy": "Cu 77%, Pt 23%"}, {"frequency_cm-1": 333, "symmetry": "B1g", "relative_intensity": null, "raman_active": true, "kinetic_energy": "O 100%", "motion": "stretches Cu–O"}, {"frequency_cm-1": 441, "symmetry": "B2g", "relative_intensity": null, "raman_active": true, "kinetic_energy": "O 100%", "motion": "stretches Pt–O and Cu–O"}, {"frequency_cm-1": 478, "symmetry": "B3g", "relative_intensity": null, "raman_active": true, "kinetic_energy": "O 100%", "motion": "stretches Cu–O"}, {"frequency_cm-1": 507, "symmetry": "Ag", "relative_intensity": null, "raman_active": true, "kinetic_energy": "O 100%", "motion": "stretches Pt–O and Cu–O"}, {"frequency_cm-1": 528, "symmetry": "B3u (∥ a)", "relative_intensity": 6, "raman_active": false, "kinetic_energy": "O 93%", "motion": "stretches Cu–O"}, {"frequency_cm-1": 541, "symmetry": "Au", "relative_intensity": null, "raman_active": false, "kinetic_energy": "O 96%", "motion": "stretches Pt–O and Cu–O"}, {"frequency_cm-1": 562, "symmetry": "B1u (∥ c)", "relative_intensity": 83, "raman_active": false, "kinetic_energy": "O 86%", "motion": "stretches Cu–O and Pt–O"}, {"frequency_cm-1": 564, "symmetry": "B2u (∥ b)", "relative_intensity": 81, "raman_active": false, "kinetic_energy": "O 87%", "motion": "stretches Pt–O and Cu–O"}, {"frequency_cm-1": 566, "symmetry": "B1g", "relative_intensity": null, "raman_active": true, "kinetic_energy": "O 100%", "motion": "stretches Pt–O"}, {"frequency_cm-1": 600, "symmetry": "B3u (∥ a)", "relative_intensity": 100, "raman_active": false, "kinetic_energy": "O 90%", "motion": "stretches Pt–O"}, {"frequency_cm-1": 642, "symmetry": "B1u (∥ c)", "relative_intensity": 7, "raman_active": false, "kinetic_energy": "O 95%", "motion": "stretches Pt–O and Cu–O"}, {"frequency_cm-1": 652, "symmetry": "B3g", "relative_intensity": null, "raman_active": true, "kinetic_energy": "O 100%", "motion": "stretches Pt–O"}]}, "ground_state": {"method": "r²SCAN", "program": "dft", "energy_above_hull_meV_per_atom": 0, "magnetic_order": "antiferromagnetic"}, "notes_on_the_results": {"notes": ["By symmetry, the optical modes are Ag + 2B1g + B2g + 2B3g, seen in Raman spectra alone; 5B1u + 4B2u + 3B3u, seen in infrared spectra alone; and 3Au, seen in neither.", "The second strongest line, at 562 cm⁻¹, is 83% as strong as the strongest, so a small error could make them change places.", "The Born charges, as means over directions and each element's atoms, are 2.28 for Cu, 1.01 for Pt and −1.64 for O. A line's dipole needn't follow from the mean Born charges, since their principal values run from 1.47 to 3.11 for Cu, from −1.40 to 3.08 for Pt and from −2.07 to −1.29 for O.", "The remaining notes are on the crystal's structure and ground state.", "Without a U, the gap in r²SCAN of a compound with moments on an open d shell can be several times too narrow."]}, "run_times": {"this_property": ["r²SCAN finite-difference Γ-point phonons with their ground state (16 atoms, 120 k-points, spin-polarised): 1.9 min on 16 vCPUs (AMD EPYC).", "r²SCAN single point with Berry-phase polarisation, 8 runs (16 atoms, 315 k-points, spin-polarised): 9 to 88 s each on 16 vCPUs, summing to 5.5 min.", "HSE06 single point (16 atoms, 48 k-points, spin-polarised): 42 s on 16 vCPUs (Intel Xeon).", "HSE06 DFPT permittivity and Born charges with their ground state (16 atoms, 48 k-points, further k-points of its own for the field's response, spin-polarised): 7.1 min on 32 vCPUs (Intel Xeon).", "Together these used 5.9 vCPU-hours."]}}